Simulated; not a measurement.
{"formula": "C13H13Br3O3", "space_group": "P-1", "property": "effective masses", "method": {"name": "r²SCAN+rVV10 without spin–orbit coupling or phonons, as the bare bands' conductivity masses, averaged over each edge's carriers at 300 K", "program": "The DFT code and BoltzTraP2 26.3.1"}, "notes": ["A carrier's mass is the harmonic mean over directions.", "The distance to the next band is the least at one k-point, among the states within 0.1 eV of the edge.", "Values are capped at 50 mₑ. A heavier mass is only rough, and the interpolation's noise can make it far too light.", "Coordinates of k are in the reciprocal axes of the conventional cell.", "The remaining notes are on the crystal's structure and ground state.", "In a crystal of molecules, the gap in r²SCAN+rVV10 was typically 35 to 45% narrower than by G₀W₀ in our tests."], "structure": {"cell": {"a": 6.622, "b": 9.395, "c": 12.315, "alpha": 98.76, "beta": 104.48, "gamma": 105.93}, "sites": [["C", "2i", 0.0197, 0.1978, 0.2184], ["C", "2i", 0.0297, 0.5958, 0.3203], ["C", "2i", 0.064, 0.3038, 0.336], ["C", "2i", 0.0465, 0.5966, 0.2142], ["C", "2i", 0.1083, 0.2999, 0.1442], ["C", "2i", 0.1723, 0.2253, 0.0461], ["C", "2i", 0.2459, 0.5954, 0.3964], ["C", "2i", 0.2286, 0.1647, 0.6122], ["C", "2i", 0.2682, 0.4372, 0.3535], ["C", "2i", 0.2743, 0.5952, 0.2179], ["C", "2i", 0.2942, 0.4377, 0.2313], ["C", "2i", 0.3546, 0.0599, 0.5846], ["C", "2i", 0.4082, 0.6938, 0.3433], ["H", "2i", 0.0289, 0.6607, 0.8931], ["H", "2i", 0.0803, 0.4093, 0.8628], ["H", "2i", 0.0322, 0.1322, -0.0143], ["H", "2i", 0.1148, 0.4114, 0.6523], ["H", "2i", 0.0737, 0.1457, 0.5461], ["H", "2i", 0.2017, 0.1649, 0.6963], ["H", "2i", 0.2293, 0.3091, -0.0012], ["H", "2i", 0.2784, 0.6319, 0.4891], ["H", "2i", 0.3061, 0.1811, 0.0783], ["H", "2i", 0.32, 0.9584, 0.6186], ["H", "2i", 0.3306, 0.0281, 0.4921], ["H", "2i", 0.4088, 0.4206, 0.4123], ["H", "2i", 0.4568, 0.4344, 0.2294], ["O", "2i", 0.0467, 0.7153, 0.6002], ["O", "2i", 0.3775, 0.3105, 0.6148], ["O", "2i", 0.4201, 0.8466, 0.3559], ["Br", "2i", 0.1966, 0.0642, 0.2616], ["Br", "2i", 0.288, 0.9243, 0.8518], ["Br", "2i", 0.3782, 0.6649, 0.0948]], "relaxed_in": "r²SCAN+rVV10", "starting_structure": "a measured one from the Crystallography Open Database"}, "values": {"electron_mass_mₑ": 8.4, "electron_masses_by_direction_mₑ": {"at 3° from b": 3.1, "at 17° from the normal to the ab plane": 33, "at 24° from a": "over 50"}, "electron_density_of_states_mass_mₑ": 8.8, "effective_density_of_conduction_states_at_300_K_per_cm3": 6.6e+20, "conduction_bottom_at": "zone-boundary point k = (−0.5, 0.5, 0.5)", "distance_to_the_next_conduction_band_eV": 0.02, "hole_mass_mₑ": 5.5, "hole_masses_by_direction_mₑ": {"at 9° from [110]": 2.8, "at 4° from [101]": 6.4, "at 17° from [1−1−1]": 36}, "hole_density_of_states_mass_mₑ": 5.9, "effective_density_of_valence_states_at_300_K_per_cm3": 3.6e+20, "valence_top_at": "zone-boundary point k = (−0.5, 0.5, 0.5)", "distance_to_the_next_valence_band_eV": 0.01}, "ground_state": {"method": "r²SCAN+rVV10", "program": "dft", "energy_above_hull_meV_per_atom": 275, "magnetic_order": "none"}, "notes_on_the_results": {"notes": ["Electrons, whose edge lies at the zone-boundary point k = (−0.5, 0.5, 0.5): 3.12 mₑ at 3° from b, 32.9 at 17° from the normal to the ab plane and 150 at 24° from a, with a harmonic mean of 8.38. Their density-of-states mass, with all bands and valleys, is 8.85 mₑ. At the edge's own wavevector, the next band lies 0.11 eV higher. Among the states within 0.1 eV of the edge, that vertical distance falls to about 0.02 eV."], "on_the_method": {"known_error": "We have no test on crystals of molecules or on bands as narrow as its electrons' and holes', whose masses depend strongly on the functional, and whose real carriers often hop as small polarons."}}, "run_times": {"this_property": ["r²SCAN+rVV10 single point with band energies, 4 runs (64 atoms, 18 k-points): from 18 s (bands at 50 k-points) to 74 s (bands at 320 k-points) on 16 vCPUs (AMD EPYC), summing to 3.3 min.", "BoltzTraP2, band interpolation and Boltzmann transport (64 atoms, 5 bands, 304 irreducible k-points): 3 s on 4 vCPUs (AMD EPYC).", "Together these used 53 vCPU-minutes."]}}